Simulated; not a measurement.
{"formula": "CaAu2SnGe", "space_group": "P4/nmm", "property": "Mössbauer parameters", "of": {"nucleus": "119Sn"}, "method": {"name": "r²SCAN", "program": "dft", "known_error": "In our tests its isomer shifts missed 27 measured ones by 0.12 mm/s on average, and its splittings were typically a quarter off, and too large for tin(II)."}, "notes": ["The parameters are for atoms at rest. Velocities are for the γ ray of 23.87 keV. The splitting has the sign of eQVzz, for the excited level's tabulated quadrupole moment Q of −132 mb (Stone, IAEA, INDC(NDS)-0833, 2021).", "The isomer shift is against CaSnO₃ or SnO₂, from the density at the nucleus by a straight line that is fitted to the measured shifts of 27 sites. How well it ranks similar crystals hasn't been tested.", "Spin–orbit coupling is left out, which can move the gradients at and beside Au and Sn. In our tests it moved some heavy elements' by next to nothing, and Bi's in Bi₂Se₃ by over half."], "values": {"sites": {"Sn": {"isomer_shift_mm_per_s": 2.19, "quadrupole_splitting_mm_per_s": 0.65, "Vzz_1e21_V_per_m2": -7.86, "asymmetry": 0, "Vzz_axis": "along c"}}}, "structure": {"origin_choice": 2, "cell": {"a": 4.445, "c": 11.243}, "sites": [["Ca", "2c", 0.25, 0.25, 0.2219], ["Au", "2a", 0.75, 0.25, 0], ["Au", "2c", 0.25, 0.25, 0.6563], ["Sn", "2b", 0.75, 0.25, 0.5], ["Ge", "2c", 0.25, 0.25, 0.8754]], "relaxed_in": "r²SCAN", "starting_structure": "a calculated one from the Open Quantum Materials Database"}, "ground_state": {"method": "r²SCAN", "program": "dft", "energy_above_hull_meV_per_atom": 39, "magnetic_order": "none"}, "notes_on_the_results": {"notes": ["By Löwdin's projections, Sn's valence shell holds 1.55 s and 2.86 p electrons, of which the p orbital along the axis of Vzz holds 1.12 electrons, and the two across it 0.87 each on average. These counts move charge from anions to cations, so they compare only between sites with like neighbours, and to about 0.03 electron. In our tests such counts followed large changes of a gradient, but not always those of about 10%. In a few test crystals an s electron was worth about +3.6 mm/s of shift, and a p electron −0.4."]}, "run_times": {"this_property": ["r²SCAN single point with electric field gradients (10 atoms, 1,690 k-points): 20 s on 16 vCPUs (AMD EPYC).", "r²SCAN single point with electric field gradients (10 atoms, 784 k-points): 38 s on 4 vCPUs (AMD EPYC).", "r²SCAN single point (10 atoms, 384 k-points): 34 s on 4 vCPUs (AMD EPYC).", "Together these used 10 vCPU-minutes."]}}